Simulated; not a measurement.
{"formula": "BaYb2Se4", "space_group": "Pnma", "property": "band gap", "method": {"name": "HSE06, without phonons or spin–orbit coupling", "program": "dft", "known_error": "We have no test on such magnets, and in our tests on 44 magnetic insulators of 3d metals HSE06 missed the measured gap by 0.7 eV on average."}, "notes": ["HSE06 with spin–orbit coupling isn't set up here for magnets.", "Spin–orbit coupling, which is left out, splits a partly filled f shell, and may change this gap markedly.", "Coordinates of k are in the reciprocal axes of the conventional cell.", "The remaining notes are on the crystal's structure and ground state.", "r²SCAN binds trivalent Yb too weakly, by about 0.6 eV for each Yb atom beyond its usual error, and divalent YbCl₂ by 0.4, in our tests against measurement. It also puts Yb's filled 4f levels too high, which narrows the gap of a compound of divalent Yb or closes it.", "r²SCAN+rVV10 can give a metal moments that are too large, or that the real one lacks, and can choose the wrong order."], "caution": "The crystal's structure or ground state is in some doubt; see the notes after the results.", "structure": {"cell": {"a": 12.506, "b": 4.178, "c": 15.019}, "sites": [["Ba", "4c", 0.2404, 0.25, 0.165], ["Yb", "4c", 0.0815, 0.25, 0.9001], ["Yb", "4c", 0.0644, 0.25, 0.3909], ["Se", "4c", 0.0848, 0.25, 0.5768], ["Se", "4c", 0.3749, 0.25, 0.5238], ["Se", "4c", 0.2945, 0.25, 0.8354], ["Se", "4c", 0.4752, 0.25, 0.2838]], "relaxed_in": "r²SCAN+rVV10", "starting_structure": "a calculated one from the Materials Project"}, "values": {"band_gap_eV": 1.21, "gap_type": "indirect", "valence_top_at": "Γ", "conduction_bottom_at": "zone-boundary point k = (0, 0.5, 0)", "least_direct_gap_eV": 1.31, "least_direct_gap_at": "Γ", "band_gap_with_spin_orbit_eV": null, "sizes_of_the_largest_moments_within_atomic_spheres_μB": {"Yb": 0.96}}, "ground_state": {"method": "r²SCAN+rVV10", "program": "dft", "energy_above_hull_meV_per_atom": 5, "band_gap_eV": 0.0, "band_gap_with_spin_orbit_eV": 0.0, "magnetic_order": "antiferromagnetic", "kind_of_order_is_decided_in_this_method": false}, "notes_on_the_results": {"notes": ["The structure was relaxed as a metal's, since r²SCAN+rVV10 leaves it no gap.", "The remaining notes are on the crystal's structure and ground state.", "The crystal's relaxation moved far from the starting structure.", "The magnetic order is undecided, since the lowest states are too close to rank with confidence.", "With an open 4f shell on Yb, the crystal may really have a gap: in our tests r²SCAN left none in NaYbS₂, to which HSE06 gave 2.2 eV."]}, "run_times": {"this_property": ["HSE06 single point with band energies, 2 runs (28 atoms, 10 k-points, spin-polarised): 61 min (bands at 5 k-points) and 63 min (bands at 6 k-points) on 32 vCPUs (AMD EPYC)."]}}